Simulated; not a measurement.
{"series": "I on Se in wurtzite CdSe", "what_changes": "the dopant's concentration, and with it the shape of its ordered array", "about": "These values are gathered from the members' own records, and the series may have further members that aren't given here. A pair of members is compared in the methods that have both. The methods disagree on it if two put it in opposite orders, each by more than any stated margin, and it's otherwise too close to tell if one is within that margin. Signs are counted likewise. A percentage is null where the mean size is within the margin. Agreement between methods doesn't show that they're right.", "quantities": [{"quantity": "free electrons for each dopant, with holes negative", "methods_and_checks": ["Plane-wave PAW calculations in VASP 6.6.1 (our patched build) of ordered supercells with the undoped lattice, on r²SCAN's structures (with rVV10 in a layered host), with no spin–orbit coupling. Our own script unfolds their bands onto the host's."], "members": [{"member": "1.39% of the Se sites (2.4×10²⁰ cm⁻³)", "r²SCAN": 1.0, "TASK": 1.0, "LAK": 1.0}, {"member": "2.78% of the Se sites (4.9×10²⁰ cm⁻³)", "HSE06": 1.0, "r²SCAN": 1.0, "TASK": 1.0, "LAK": 1.0}, {"member": "6.25% of the Se sites (1.1×10²¹ cm⁻³)", "HSE06": 1.0, "r²SCAN": 1.0, "TASK": 1.0, "LAK": 1.0}], "agreement": {"margin": 0.15, "all methods": {"on_each_member's_sign": {"agree": 3, "disagree": 0}, "on_each_pair's_order": {"agree": 0, "disagree": 0, "too_close_to_tell": 3}}, "TASK against r²SCAN": {"on_each_member's_sign": {"agree": 3, "disagree": 0}, "on_each_pair's_order": {"agree": 0, "disagree": 0, "too_close_to_tell": 3}, "mean_difference": 0.0, "mean_absolute_difference_as_percent_of_the_mean_size": 0.0, "mean_absolute_difference_in_changes_between_members_as_percent_of_their_mean_size": null}, "LAK against r²SCAN": {"on_each_member's_sign": {"agree": 3, "disagree": 0}, "on_each_pair's_order": {"agree": 0, "disagree": 0, "too_close_to_tell": 3}, "mean_difference": 0.0, "mean_absolute_difference_as_percent_of_the_mean_size": 0.0, "mean_absolute_difference_in_changes_between_members_as_percent_of_their_mean_size": null}, "HSE06 against r²SCAN": {"on_each_member's_sign": {"agree": 2, "disagree": 0}, "on_each_pair's_order": {"agree": 0, "disagree": 0, "too_close_to_tell": 1}, "mean_difference": 0.0, "mean_absolute_difference_as_percent_of_the_mean_size": 0.0, "mean_absolute_difference_in_changes_between_members_as_percent_of_their_mean_size": null}}}, {"quantity": "the change in the gap between the host's band edges, at the undoped lattice, in eV", "methods_and_checks": ["Plane-wave PAW calculations in VASP 6.6.1 (our patched build) of ordered supercells with the undoped lattice, on r²SCAN's structures (with rVV10 in a layered host), with no spin–orbit coupling. Our own script unfolds their bands onto the host's. None of these functionals has the carriers' dynamical screening, which narrows a real doped crystal's gap, and only the hybrid has part of their exchange. The gap's narrowing by carriers missed our check: for Si in β-Ga₂O₃ and Zn in GaAs, HSE06 gave only about 12% of that inferred from measurements, and the meta-GGAs about 5%. For 11 isovalent dopants in tetrahedral hosts and In₂O₃, HSE06's change of gap, with the lattice free, always had the measured sign, and a median error of 0.02 eV, or 18% (15 to 34% in the meta-GGAs). It missed our check on the differences between one host's dopants. The array's shape matters. For 147 dopants in two shapes of cell, scaled to one concentration, r²SCAN's change of gap differed by a median of 0.012 eV (28% of it), and for one in ten by over 0.04 eV, or more than its own size. The edges are the host's own, at Γ and at Γ, and each is the mean of any states that the dopant splits, at one k-point of the cell. Its own states, a split-off one or another valley may lie further into the gap."], "members": [{"member": "1.39% of the Se sites (2.4×10²⁰ cm⁻³)", "r²SCAN": 0.005, "TASK": -0.01, "LAK": 0.007}, {"member": "2.78% of the Se sites (4.9×10²⁰ cm⁻³)", "HSE06": -0.034, "r²SCAN": 0.007, "TASK": -0.02, "LAK": 0.012}, {"member": "6.25% of the Se sites (1.1×10²¹ cm⁻³)", "HSE06": -0.094, "r²SCAN": -0.01, "TASK": -0.072, "LAK": 0.001}], "agreement": {"margin": 0.01, "all methods": {"on_each_member's_sign": {"agree": 0, "disagree": 1, "too_close_to_tell": 2}, "on_each_pair's_order": {"agree": 1, "disagree": 0, "too_close_to_tell": 2}}, "TASK against r²SCAN": {"on_each_member's_sign": {"agree": 0, "disagree": 0, "too_close_to_tell": 3}, "on_each_pair's_order": {"agree": 2, "disagree": 0, "too_close_to_tell": 1}, "mean_difference": -0.0347, "mean_absolute_difference_as_percent_of_the_mean_size": null, "mean_absolute_difference_in_changes_between_members_as_percent_of_their_mean_size": 276.5}, "LAK against r²SCAN": {"on_each_member's_sign": {"agree": 0, "disagree": 0, "too_close_to_tell": 3}, "on_each_pair's_order": {"agree": 1, "disagree": 0, "too_close_to_tell": 2}, "mean_difference": 0.006, "mean_absolute_difference_as_percent_of_the_mean_size": null, "mean_absolute_difference_in_changes_between_members_as_percent_of_their_mean_size": 52.9}, "HSE06 against r²SCAN": {"on_each_member's_sign": {"agree": 0, "disagree": 0, "too_close_to_tell": 2}, "on_each_pair's_order": {"agree": 1, "disagree": 0}, "mean_difference": -0.0625, "mean_absolute_difference_as_percent_of_the_mean_size": null, "mean_absolute_difference_in_changes_between_members_as_percent_of_their_mean_size": 252.9}}}, {"quantity": "the change in the gap once the lattice is free, in eV", "methods_and_checks": ["Plane-wave PAW calculations in VASP 6.6.1 (our patched build) of ordered supercells with the undoped lattice, on r²SCAN's structures (with rVV10 in a layered host), with no spin–orbit coupling. Our own script unfolds their bands onto the host's. None of these functionals has the carriers' dynamical screening, which narrows a real doped crystal's gap, and only the hybrid has part of their exchange. The gap's narrowing by carriers missed our check: for Si in β-Ga₂O₃ and Zn in GaAs, HSE06 gave only about 12% of that inferred from measurements, and the meta-GGAs about 5%. For 11 isovalent dopants in tetrahedral hosts and In₂O₃, HSE06's change of gap, with the lattice free, always had the measured sign, and a median error of 0.02 eV, or 18% (15 to 34% in the meta-GGAs). It missed our check on the differences between one host's dopants. The array's shape matters. For 147 dopants in two shapes of cell, scaled to one concentration, r²SCAN's change of gap differed by a median of 0.012 eV (28% of it), and for one in ten by over 0.04 eV, or more than its own size. The edges are the host's own, at Γ and at Γ, and each is the mean of any states that the dopant splits, at one k-point of the cell. Its own states, a split-off one or another valley may lie further into the gap. To that is added the undoped host's change of gap, in r²SCAN, under the strain that would free the doped cell."], "members": [{"member": "1.39% of the Se sites (2.4×10²⁰ cm⁻³)", "r²SCAN": -0.012, "TASK": -0.026, "LAK": -0.009}, {"member": "2.78% of the Se sites (4.9×10²⁰ cm⁻³)", "HSE06": -0.067, "r²SCAN": -0.026, "TASK": -0.053, "LAK": -0.021}, {"member": "6.25% of the Se sites (1.1×10²¹ cm⁻³)", "HSE06": -0.167, "r²SCAN": -0.084, "TASK": -0.146, "LAK": -0.072}], "agreement": {"margin": 0.01, "all methods": {"on_each_member's_sign": {"agree": 2, "disagree": 0, "too_close_to_tell": 1}, "on_each_pair's_order": {"agree": 3, "disagree": 0}}, "TASK against r²SCAN": {"on_each_member's_sign": {"agree": 3, "disagree": 0}, "on_each_pair's_order": {"agree": 3, "disagree": 0}, "mean_difference": -0.0343, "mean_absolute_difference_as_percent_of_the_mean_size": 84.4, "mean_absolute_difference_in_changes_between_members_as_percent_of_their_mean_size": 66.7}, "LAK against r²SCAN": {"on_each_member's_sign": {"agree": 2, "disagree": 0, "too_close_to_tell": 1}, "on_each_pair's_order": {"agree": 3, "disagree": 0}, "mean_difference": 0.00667, "mean_absolute_difference_as_percent_of_the_mean_size": 16.4, "mean_absolute_difference_in_changes_between_members_as_percent_of_their_mean_size": 12.5}, "HSE06 against r²SCAN": {"on_each_member's_sign": {"agree": 2, "disagree": 0}, "on_each_pair's_order": {"agree": 1, "disagree": 0}, "mean_difference": -0.062, "mean_absolute_difference_as_percent_of_the_mean_size": 112.7, "mean_absolute_difference_in_changes_between_members_as_percent_of_their_mean_size": 72.4}}}, {"quantity": "the Fermi level's depth into the conduction band, in eV", "methods_and_checks": ["Plane-wave PAW calculations in VASP 6.6.1 (our patched build) of ordered supercells with the undoped lattice, on r²SCAN's structures (with rVV10 in a layered host), with no spin–orbit coupling. Our own script unfolds their bands onto the host's. The rise of the absorption edge, or of the Fermi level over the valence edge, missed our check: for 10 donors in oxides and GaN, HSE06's was always above the measured one, by a median of 0.24 eV, or 82%, and the meta-GGAs' by 0.23 to 0.29 eV. It had the right order in 39 of the 41 pairs of one lab's samples that differ by over 0.05 eV. Between two shapes of cell, for 120 donors and acceptors in r²SCAN, the dopant's effect on the Fermi level differed by a median of 0.006 eV (2% of its depth), and for one in ten by over 0.04 eV (9%). Its effect on the mass differed by under 4% of the mass for nine in ten."], "members": [{"member": "1.39% of the Se sites (2.4×10²⁰ cm⁻³)", "r²SCAN": 0.808, "TASK": 0.68, "LAK": 0.735}, {"member": "2.78% of the Se sites (4.9×10²⁰ cm⁻³)", "HSE06": 1.112, "r²SCAN": 1.087, "TASK": 0.952, "LAK": 1.007}, {"member": "6.25% of the Se sites (1.1×10²¹ cm⁻³)", "HSE06": 1.552, "r²SCAN": 1.471, "TASK": 1.336, "LAK": 1.39}], "agreement": {"margin": 0.03, "all methods": {"on_each_member's_sign": {"agree": 3, "disagree": 0}, "on_each_pair's_order": {"agree": 3, "disagree": 0}}, "TASK against r²SCAN": {"on_each_member's_sign": {"agree": 3, "disagree": 0}, "on_each_pair's_order": {"agree": 3, "disagree": 0}, "mean_difference": -0.133, "mean_absolute_difference_as_percent_of_the_mean_size": 11.8, "mean_absolute_difference_in_changes_between_members_as_percent_of_their_mean_size": 1.1}, "LAK against r²SCAN": {"on_each_member's_sign": {"agree": 3, "disagree": 0}, "on_each_pair's_order": {"agree": 3, "disagree": 0}, "mean_difference": -0.078, "mean_absolute_difference_as_percent_of_the_mean_size": 7.0, "mean_absolute_difference_in_changes_between_members_as_percent_of_their_mean_size": 1.2}, "HSE06 against r²SCAN": {"on_each_member's_sign": {"agree": 2, "disagree": 0}, "on_each_pair's_order": {"agree": 1, "disagree": 0}, "mean_difference": 0.053, "mean_absolute_difference_as_percent_of_the_mean_size": 4.1, "mean_absolute_difference_in_changes_between_members_as_percent_of_their_mean_size": 14.6}}}, {"quantity": "the electrons' optical mass, in free electron masses", "methods_and_checks": ["Plane-wave PAW calculations in VASP 6.6.1 (our patched build) of ordered supercells with the undoped lattice, on r²SCAN's structures (with rVV10 in a layered host), with no spin–orbit coupling. Our own script unfolds their bands onto the host's. The masses missed our check against measured plasma energies: for 10 pairs of host and dopant, HSE06's median error was 32%, and the meta-GGAs' 19 to 34%. In HSE06, Mo in In₂O₃ got no mass, and counts as a miss. P in Ge was within 1%, Sn in In₂O₃ about 10% too light, C in GaAs 45% too heavy, and Nb in SrTiO₃ 65% too light. Two labs' masses for Al in ZnO themselves differ by a factor of 1.8. Between two shapes of cell, for 120 donors and acceptors in r²SCAN, the dopant's effect on the Fermi level differed by a median of 0.006 eV (2% of its depth), and for one in ten by over 0.04 eV (9%). Its effect on the mass differed by under 4% of the mass for nine in ten."], "members": [{"member": "1.39% of the Se sites (2.4×10²⁰ cm⁻³)", "r²SCAN": 0.261, "TASK": 0.275, "LAK": 0.269}, {"member": "2.78% of the Se sites (4.9×10²⁰ cm⁻³)", "HSE06": 0.313, "r²SCAN": 0.334, "TASK": 0.341, "LAK": 0.339}, {"member": "6.25% of the Se sites (1.1×10²¹ cm⁻³)", "HSE06": 0.437, "r²SCAN": 0.474, "TASK": 0.474, "LAK": 0.478}], "agreement": {"margin": 0.03, "all methods": {"on_each_member's_sign": {"agree": 3, "disagree": 0}, "on_each_pair's_order": {"agree": 3, "disagree": 0}}, "TASK against r²SCAN": {"on_each_member's_sign": {"agree": 3, "disagree": 0}, "on_each_pair's_order": {"agree": 3, "disagree": 0}, "mean_difference": 0.007, "mean_absolute_difference_as_percent_of_the_mean_size": 2.0, "mean_absolute_difference_in_changes_between_members_as_percent_of_their_mean_size": 6.6}, "LAK against r²SCAN": {"on_each_member's_sign": {"agree": 3, "disagree": 0}, "on_each_pair's_order": {"agree": 3, "disagree": 0}, "mean_difference": 0.00567, "mean_absolute_difference_as_percent_of_the_mean_size": 1.6, "mean_absolute_difference_in_changes_between_members_as_percent_of_their_mean_size": 1.9}, "HSE06 against r²SCAN": {"on_each_member's_sign": {"agree": 2, "disagree": 0}, "on_each_pair's_order": {"agree": 1, "disagree": 0}, "mean_difference": -0.029, "mean_absolute_difference_as_percent_of_the_mean_size": 7.2, "mean_absolute_difference_in_changes_between_members_as_percent_of_their_mean_size": 11.4}}}, {"quantity": "the electrons' optical mass over that of the undoped host's rigid bands with as many, less one, in %", "methods_and_checks": ["Plane-wave PAW calculations in VASP 6.6.1 (our patched build) of ordered supercells with the undoped lattice, on r²SCAN's structures (with rVV10 in a layered host), with no spin–orbit coupling. Our own script unfolds their bands onto the host's. Between two shapes of cell, for 120 donors and acceptors in r²SCAN, the dopant's effect on the Fermi level differed by a median of 0.006 eV (2% of its depth), and for one in ten by over 0.04 eV (9%). Its effect on the mass differed by under 4% of the mass for nine in ten."], "members": [{"member": "1.39% of the Se sites (2.4×10²⁰ cm⁻³)", "r²SCAN": 0.0, "TASK": 0.0, "LAK": 1.0}, {"member": "2.78% of the Se sites (4.9×10²⁰ cm⁻³)", "HSE06": 0.0, "r²SCAN": 1.0, "TASK": 0.0, "LAK": 1.0}, {"member": "6.25% of the Se sites (1.1×10²¹ cm⁻³)", "HSE06": -1.0, "r²SCAN": 1.0, "TASK": 0.0, "LAK": 2.0}], "agreement": {"margin": 8.0, "all methods": {"on_each_member's_sign": {"agree": 0, "disagree": 0, "too_close_to_tell": 3}, "on_each_pair's_order": {"agree": 0, "disagree": 0, "too_close_to_tell": 3}}, "TASK against r²SCAN": {"on_each_member's_sign": {"agree": 0, "disagree": 0, "too_close_to_tell": 3}, "on_each_pair's_order": {"agree": 0, "disagree": 0, "too_close_to_tell": 3}, "mean_difference": -0.667, "mean_absolute_difference_as_percent_of_the_mean_size": null, "mean_absolute_difference_in_changes_between_members_as_percent_of_their_mean_size": null}, "LAK against r²SCAN": {"on_each_member's_sign": {"agree": 0, "disagree": 0, "too_close_to_tell": 3}, "on_each_pair's_order": {"agree": 0, "disagree": 0, "too_close_to_tell": 3}, "mean_difference": 0.667, "mean_absolute_difference_as_percent_of_the_mean_size": null, "mean_absolute_difference_in_changes_between_members_as_percent_of_their_mean_size": null}, "HSE06 against r²SCAN": {"on_each_member's_sign": {"agree": 0, "disagree": 0, "too_close_to_tell": 2}, "on_each_pair's_order": {"agree": 0, "disagree": 0, "too_close_to_tell": 1}, "mean_difference": -1.5, "mean_absolute_difference_as_percent_of_the_mean_size": null, "mean_absolute_difference_in_changes_between_members_as_percent_of_their_mean_size": null}}}, {"quantity": "the rise of the vertical absorption edge with electrons, at the undoped lattice, in eV", "methods_and_checks": ["Plane-wave PAW calculations in VASP 6.6.1 (our patched build) of ordered supercells with the undoped lattice, on r²SCAN's structures (with rVV10 in a layered host), with no spin–orbit coupling. Our own script unfolds their bands onto the host's. None of these functionals has the carriers' dynamical screening, which narrows a real doped crystal's gap, and only the hybrid has part of their exchange. The rise of the absorption edge, or of the Fermi level over the valence edge, missed our check: for 10 donors in oxides and GaN, HSE06's was always above the measured one, by a median of 0.24 eV, or 82%, and the meta-GGAs' by 0.23 to 0.29 eV. It had the right order in 39 of the 41 pairs of one lab's samples that differ by over 0.05 eV."], "members": [{"member": "1.39% of the Se sites (2.4×10²⁰ cm⁻³)", "r²SCAN": 0.903, "TASK": 0.76, "LAK": 0.83}, {"member": "2.78% of the Se sites (4.9×10²⁰ cm⁻³)", "HSE06": 1.23, "r²SCAN": 1.237, "TASK": 1.074, "LAK": 1.16}, {"member": "6.25% of the Se sites (1.1×10²¹ cm⁻³)", "HSE06": 1.529, "r²SCAN": 1.517, "TASK": 1.315, "LAK": 1.472}], "agreement": {"margin": 0.03, "all methods": {"on_each_member's_sign": {"agree": 3, "disagree": 0}, "on_each_pair's_order": {"agree": 3, "disagree": 0}}, "TASK against r²SCAN": {"on_each_member's_sign": {"agree": 3, "disagree": 0}, "on_each_pair's_order": {"agree": 3, "disagree": 0}, "mean_difference": -0.169, "mean_absolute_difference_as_percent_of_the_mean_size": 13.9, "mean_absolute_difference_in_changes_between_members_as_percent_of_their_mean_size": 9.6}, "LAK against r²SCAN": {"on_each_member's_sign": {"agree": 3, "disagree": 0}, "on_each_pair's_order": {"agree": 3, "disagree": 0}, "mean_difference": -0.065, "mean_absolute_difference_as_percent_of_the_mean_size": 5.3, "mean_absolute_difference_in_changes_between_members_as_percent_of_their_mean_size": 5.2}, "HSE06 against r²SCAN": {"on_each_member's_sign": {"agree": 2, "disagree": 0}, "on_each_pair's_order": {"agree": 1, "disagree": 0}, "mean_difference": 0.0025, "mean_absolute_difference_as_percent_of_the_mean_size": 0.7, "mean_absolute_difference_in_changes_between_members_as_percent_of_their_mean_size": 6.8}}}, {"quantity": "the lattice's mean linear strain over the dopants' density, in Å³", "methods_and_checks": ["r²SCAN in VASP 6.6.1 (our patched build): the stress of an ordered supercell, relaxed at the undoped lattice, over the host's stiffness. Against measured lattices, for 17 dopants in Si, Ge, diamond, GaAs, GaSb and two oxides, the median error in the strain over the dopants' density was 0.25 Å³, or 9%, with every sign right, which passed our check. In those oxides, Nb's in SrTiO₃ was 1% too large, and Sn's in In₂O₃ 37% too small. It has no layered host."], "members": [{"member": "1.39% of the Se sites (2.4×10²⁰ cm⁻³)", "r²SCAN": 8.57}, {"member": "2.78% of the Se sites (4.9×10²⁰ cm⁻³)", "r²SCAN": 8.58}, {"member": "6.25% of the Se sites (1.1×10²¹ cm⁻³)", "r²SCAN": 8.5}]}]}